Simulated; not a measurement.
{"formula": "Cs2NaC6N9", "space_group": "P6_3/m", "property": "relaxed structure and formation energy", "method": {"name": "r²SCAN", "program": "dft", "known_error": "On compounds other than oxides and halides in our tests, it missed measured formation enthalpies by 0.06 eV per atom and volumes by 1.6% on average. Its competing phases and elements may have used one too. Put on one zero, their energies agreed within 0.13 meV per atom in nine of ten, but about one magnetic run in fifty ended in another state."}, "notes": ["A learned potential took the relaxation's first steps, and DFT finished it. No distortion of lower symmetry was looked for, except any that an order of spins or orbitals brings, so the crystal may be unstable against one.", "The hull is built from a list of measured and predicted phases of these elements, in the same method. Most of those were relaxed by a learned potential and then loosely by DFT, which in a few left the potential's cell as it was.", "A label such as N1 counts that element's sites, in the structure's order.", "The formation energy is relative to bcc Cs, bcc Na, graphite and N₂ molecules.", "Our list of phases has no other structure of this formula, so none was compared.", "The gap in r²SCAN is typically 20 to 30% too narrow, by our tests."], "values": {"formation_energy_eV_per_atom": -0.131, "energy_above_hull_meV_per_atom": 118, "cohesive_energy_eV_per_atom": 5.2, "band_gap_eV": 4.93, "gap_is_direct": false, "least_direct_gap_eV": 4.94, "density_g_per_cm3": 2.58, "volume_Å3_per_atom": 17.4, "magnetic_order": "none", "dimensions_of_bonding": 3, "is_polar": false, "nearest_neighbours_Å": {"C–N": 1.17, "Na–N": 2.47, "Cs–N": 3.25}, "neighbours": {"Cs": "12 N (6 at 3.25 to 3.29 and 6 at 3.76 to 3.78 Å) and 3 C at 3.64 Å [3 more C at 3.98 Å]", "Na": "6 N at 2.47 Å [NaN₆ octahedron]", "C": "2 N at 1.17 and 1.29 Å (173° apart) and 1 Cs at 3.64 Å", "N1": "2 C at 1.29 Å (123° apart) and 2 Cs at 3.78 Å", "N2": "1 C at 1.17 Å, 1 Na at 2.47 Å and 2 Cs at 3.25 and 3.29 Å"}, "lowest_mixture_of_other_formulas": [{"formula": "CsC2N3", "space_group": "P1", "share_of_atoms": 0.667, "formation_energy_eV_per_atom": -0.25, "structure_is_from": "our own calculations"}, {"formula": "Na2CN2", "space_group": "C2/m", "share_of_atoms": 0.139, "formation_energy_eV_per_atom": -0.58, "structure_is_from": "the Materials Project"}, {"formula": "N2", "space_group": "Pa-3", "share_of_atoms": 0.111, "formation_energy_eV_per_atom": -0.016, "structure_is_from": "the Materials Project"}, {"formula": "C", "share_of_atoms": 0.083}], "energy_above_that_mixture_meV_per_atom": 118}, "structure": {"cell": {"a": 7.01, "c": 14.721}, "sites": [["Cs", "4f", "1/3", "2/3", 0.0716], ["Na", "2b", 0, 0, 0], ["C", "12i", 0.1442, 0.3403, 0.6726], ["N", "6h", 0.357, 0.2907, 0.25], ["N", "12i", 0.13, 0.8025, 0.5984]], "relaxed_in": "r²SCAN", "before_relaxation": {"source": "a calculated one from the Materials Project", "space_group": "P6_3/m", "cell": {"a": 7.24, "c": 14.85}, "sites": [["Cs", "4f", "1/3", "2/3", 0.0695], ["Na", "2b", 0, 0, 0], ["C", "12i", 0.1423, 0.34, 0.6724], ["N", "6h", 0.356, 0.2872, 0.25], ["N", "12i", 0.1343, 0.8069, 0.5979]]}}, "notes_on_the_results": {"notes": ["The relaxed crystal is itself among the listed phases, one from the Materials Project, and the Materials Project or the COD lists a sample in its space group.", "No moments survive from a start with parallel spins.", "The band gap is indirect, from K to Γ. The least direct gap lies at Γ."]}, "run_times": {"relaxation_and_ground_state": ["The learned potential PET-MAD, first guess at the structure, which DFT may not use (36 atoms): 18 s on 4 vCPUs (Intel Xeon).", "r²SCAN single point, 2 runs (36 atoms): 10 s (32 k-points, spin-polarised) and 10 s (81 k-points) on 16 vCPUs (AMD EPYC).", "r²SCAN relaxation (36 atoms, 32 k-points, 7 steps): 17 s on 16 vCPUs (AMD EPYC).", "r²SCAN single point with band energies, 2 runs (36 atoms, 32 k-points): 8 s (bands at 8 k-points) and 16 s (bands at 31 k-points) on 16 vCPUs (AMD EPYC).", "Together these used 17 vCPU-minutes."]}}